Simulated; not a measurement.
{"formula": "ZnVSF5", "space_group": "P-1", "property": "altermagnetism and spin splitting", "method": {"name": "r²SCAN+U (U = 1 eV on V)", "program": "dft", "known_error": "Its classing of a given order agreed with a second analysis for all 137 antiferromagnets in our tests, so it is as sure as the calculated order and structure."}, "notes": ["The remaining notes are on the crystal's structure and ground state.", "In our tests on five chlorides and bromides, the gap in r²SCAN with a U was up to 1.5 eV too narrow. We have tested no fluoride, whose gap may be several eV too narrow.", "r²SCAN+U can choose the wrong magnetic order, or give one to a crystal that really has none."], "caution": "The crystal's structure or ground state is in some doubt; see the notes after the results.", "values": {"is_altermagnet": false, "largest_spin_moment_within_a_sphere_μB": 1.46}, "structure": {"cell": {"a": 6.135, "b": 6.297, "c": 8.873, "alpha": 91.7, "beta": 103.85, "gamma": 108.62}, "sites": [["Zn", "2i", 0.1105, 0.5315, 0.2301], ["V", "1a", 0, 0, 0], ["V", "1e", 0.5, 0.5, 0], ["S", "2i", 0.1612, 0.5937, 0.4927], ["F", "2i", -0.0406, 0.8146, 0.8256], ["F", "2i", 0.2273, 0.5583, 0.8823], ["F", "2i", 0.1359, 0.8245, 0.1296], ["F", "2i", 0.305, 0.1757, -0.0154], ["F", "2i", 0.4155, 0.5606, 0.1859]], "relaxed_in": "r²SCAN+U (U = 1 eV on V)", "starting_structure": "a calculated one from the Alexandria database"}, "ground_state": {"method": "r²SCAN+U", "program": "dft", "energy_above_hull_meV_per_atom": 133, "magnetic_order": "antiferromagnetic"}, "notes_on_the_results": {"notes": ["In the calculated order, spins are parallel out to 3.63 Å, and opposed in all of the V1–V2 pairs at 5.05 Å and in all of the V1–V1 pairs at 6.13 Å. An element's sites are numbered as they come in the structure. The real crystal's pattern can be another.", "It isn't an altermagnet, since a translation takes one spin's atoms to the other's, which makes the two spins' bands the same at every k-point. None of the orders that were searched is one.", "The remaining notes are on the crystal's structure and ground state.", "The crystal's relaxation moved far from the starting structure."]}}